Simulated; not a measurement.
{"formula": "SiC", "space_group": "F-43m", "property": "core-level shift in X-ray photoemission", "of": {"line": "C 1s", "reference": "graphite, in space group 194"}, "method": {"name": "r²SCAN without spin–orbit coupling, with a core electron taken out of one atom in a supercell of 54 atoms, and the valence electrons relaxed (ΔSCF). Our own script subtracts the reference crystal's result", "program": "VASP 6.6.1, with our DFT code and pydefect 0.10.1 for a charged supercell's images", "known_error": "In our tests on 31 lines of mostly covalent crystals with a gap and no oxygen or halogen, it missed the measured shifts by 0.3 eV on average, usually too high, and by about 0.9 in diamond, AlN and ZnS, while in ionic oxides most shifts were about 1 eV too high."}, "notes": ["The hole leaves the supercell charged. The screening part includes a correction of +0.39 eV for its periodic images, with the electrons' permittivity of 6.5 that our DFT code gives in r²SCAN.", "Counted from the valence band's top, as the known error's measurements of such crystals are too, a shift tells as much of that top as of the atom's charge. Counted from the Fermi level, as most spectra are, the line would lie higher by up to that top's real distance from the conduction band. The top is r²SCAN's, whose error differs between kinds of state, so a small shift between two crystals with unlike tops may be the functional's.", "A positive shift is a higher binding energy than the reference's. The initial-state part is from the level's depth in the ground state, and the screening part is positive where the hole is screened less well than in the reference. Satellites, vibrations and surfaces are left out.", "The level's depth is from the crystal's own cell, and the screening part from two runs of the supercell with the same settings, with the hole and without. There the hole's atom is a species of its own, and the others may have softer PAW files.", "The reference was calculated at its measured structure.", "The remaining notes are on the crystal's structure and ground state.", "The gap in r²SCAN is typically 20 to 30% too narrow, by our tests."], "caution": "The crystal's structure or ground state is in some doubt; see the notes after the results.", "values": {"binding_energy_from_the_valence_band_top_eV": 281.57, "binding_energy_shift_eV": -2.83, "initial_state_part_eV": -2.73, "screening_part_eV": -0.11, "counted_from": "the valence band's top", "reference_counted_from": "the Fermi level"}, "structure": {"cell": {"a": 4.356}, "sites": [["Si", "4a", 0, 0, 0], ["C", "4c", 0.25, 0.25, 0.25]], "relaxed_in": "r²SCAN", "starting_structure": "a measured one from the Crystallography Open Database"}, "measured": ["The measured binding energy of the core level of its C atoms is 281.3 eV, for the 1s line, counted from the valence band's top, by x-ray and ultraviolet photoemission, on an epitaxial film (King et al., Journal of Electronic Materials, 1999)."], "ground_state": {"method": "r²SCAN", "program": "our DFT code", "energy_above_hull_meV_per_atom": 0, "magnetic_order": "none"}, "notes_on_the_results": {"notes": ["The remaining notes are on the crystal's structure and ground state.", "One structure of this formula that might lie lower, SiC (space group R3m, with 98 atoms in its primitive cell), went uncalculated, so the energy above the hull may be too low."]}, "run_times": {"this_property": ["Our DFT code, r²SCAN DFPT permittivity and Born charges with their ground state (2 atoms, 10×10×10 k-mesh, 10×10×10 k-mesh for the density and further k-points of its own for the field's response): 6 s on 4 vCPUs (AMD EPYC).", "pydefect, image-charge correction: 2 s on 4 vCPUs (AMD EPYC).", "Its runs, timed or not, include those on its reference."]}}